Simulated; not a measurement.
{"formula": "CsMnScCl6", "space_group": "P312", "property": "magnetocrystalline anisotropy and orbital moments", "method": {"name": "r²SCAN with spin–orbit coupling, in the projected form, by second variation", "program": "dft", "known_error": "On insulators with first-row d³ or high-spin d⁵ ions in our tests, it missed the measured anisotropy by up to 0.35 meV per magnetic atom. On eight of those in the DFT code, second variation missed by up to 0.13 meV, which was half of that crystal's measured value, and gave the wrong sign for one with a tiny anisotropy. r²SCAN has no unique form for spins that can tilt. On 60 random magnets with small cells, in the DFT code but with older PAW data and coarser k-meshes, the spin–orbit part in its multicollinear form, which we trust less, differed from the projected form's by a median of 21%, and had the other sign for 6. In the projected form, second variation came within 10% of self-consistent runs for 56 of the 58 of those that had both."}, "notes": ["These values belong to the calculated collinear order, which may well not be the real one, and another order would have others.", "The anisotropy is for 0 K, and includes the dipolar energy. We haven't tested the orbital moments against measurements.", "The remaining notes are on the crystal's structure and ground state.", "In our tests on five chlorides and bromides, the gap in r²SCAN with a U was up to 1.5 eV too narrow.", "r²SCAN+U+rVV10 can choose the wrong magnetic order, or give one to a crystal that really has none."], "caution": "Some of these results are doubtful; see the notes after them.", "structure": {"cell": {"a": 6.518, "c": 7.732}, "sites": [["Cs", "1a", 0, 0, 0], ["Mn", "1d", "1/3", "2/3", 0.5], ["Sc", "1f", "2/3", "1/3", 0.5], ["Cl", "6l", 0.3734, 0.0052, 0.3137]], "relaxed_in": "r²SCAN+U+rVV10 (U = 1.7 eV on Mn)", "starting_structure": "a calculated one from the Alexandria database"}, "values": {"anisotropy_constant_MJ_per_m3": -0.0006, "anisotropy_energy_meV_per_magnetic_atom": -0.001, "easy_plane_at_right_angles_to": "c", "direction_is_clear_of_the_known_error": false, "spin_magnetisation_T": 0.2, "orbital_moments_μB": {"spins along c": {"Mn": 0.005}, "spins along [1 −1 0]": {"Mn": 0.004}}}, "ground_state": {"method": "r²SCAN+U+rVV10", "program": "dft", "energy_above_hull_meV_per_atom": 32, "magnetic_order": "ferromagnetic", "kind_of_order_is_decided_in_this_method": false}, "notes_on_the_results": {"notes": ["Spin–orbit coupling is added to the collinear state by second variation. In r²SCAN the spin moments within atomic spheres are Mn 4.46, Cl 0.03 μB. This calculation leaves out the U, so its moments and gap differ from the ground state's. Without spin–orbit coupling, and on a rough k-mesh, the gap is about 3.1 eV.", "The spins come out lying in the plane at right angles to c. Along c they cost 0.0010 meV per magnetic atom more, so K = −0.0006 MJ/m³, to within about 0.0001 from the k-points and their smearing. K is less than semilocal functionals usually miss by in an insulator, so which direction is easier isn't settled.", "In meV per magnetic atom, the energy along [1 −1 0] less that along c is made of +0.0089 from spin–orbit coupling in second variation and −0.0099 from the dipolar fields between the atoms (without a sample's shape). Half the change in each element's spin–orbit energy is Cs −0.0002, Mn +0.0046, Sc +0.0001, Cl +0.0044. That splits what two elements cause together equally between them, and would add up to the first part if second order were exact.", "Orbital moments are means over a site's atoms, projected on orthogonalised (Löwdin) atomic orbitals, in second variation, and positive where parallel to the atom's spin.", "The anisotropy field 2|K|/M would be 0.0069 T, but no field, magnetic hardness or energy product is given as a value, since K's sign isn't settled.", "The dipolar part is summed over the spin density of the run without spin–orbit coupling. It leaves out each atom's field on itself, taking an atom to be all the points that lie nearest to it. With touching spheres as the atoms, it would be −0.0095 meV per magnetic atom, in place of −0.0099.", "In its projected form, r²SCAN sees the spin density only along the direction that is being tested, so a tilt of the spins away from that direction has no exchange field.", "The finest k-mesh has 384 points, with a smearing of 0.05 eV. The directions are compared by their free energies at that smearing. The PAW data and the cutoff, of 528 eV, are the defaults of the DFT code.", "The remaining notes are on the crystal's structure and ground state.", "The magnetic order is undecided, since the lowest states are too close to rank with confidence.", "The gap depends on the order: in r²SCAN+U+rVV10 and on the same k-points, another state, with opposed spins and no net moment, has a gap that is 0.06 eV wider."]}, "run_times": {"this_property": ["r²SCAN single point (9 atoms, 48 k-points, spin-polarised): 8 s on 4 vCPUs (Intel Xeon).", "NumPy and SciPy, dipolar sum over the spin density: 5 s on 4 vCPUs (Intel Xeon).", "r²SCAN single point with force-theorem magnetic anisotropy, continued from the converged state (9 atoms, 48 k-points, 384-point k-mesh for the non-self-consistent bands, spin-polarised): 49 s on 4 vCPUs (Intel Xeon).", "Together these used 4.1 vCPU-minutes."]}}